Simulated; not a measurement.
{"material": "amorphous SiO₂/largely crystalline HfO₂ with an oxide layer of 75% Tb and 25% Ti", "family": "dipole layers between amorphous silica and largely crystalline hafnia", "design": {"dopant": "Ti", "codopant": "Tb", "share": 75}, "added_cations_1e14_per_cm2": {"Tb": 5.44, "Ti": 1.81}, "method": "Learned potentials made this structure. NEP89 quenched the two films, and PET-MAD relaxed them, and then, with every mass set to 25 u, melted the middle of the stack at 5000 K, held it at 3200 K for 4.5 ps, cooled it to 1400 K in 9 ps and then to 100 K, and relaxed it. r²SCAN in our DFT code at 500 eV (PAW, Γ point, dipole correction) then relaxed it for up to 12 steps, towards 0.12 eV/Å. Atoms tagged 0 stayed where the potentials put them, and those tagged 2 moved as one body. The undoped stacks' and crystalline oxides' values were calculated beforehand in our DFT code, with the same PAW files. A threshold shift is the vacuum step of a blank, which is the same stack with a layer of HfO₂, less this stack's. The learned potential is poor for open 4f shells, so it melted Y in place of Tb, and only the DFT relaxation tells the two apart. There Tb is trivalent, with its 4f electrons held in the core, so their levels are left out of the gap.", "check_against_measurements": "This method missed its check: for six elements, differences between mean shifts were 0.32 V off, where 0.25 was allowed and predicting no change gives 0.44. That supports a large change's direction, and not its size. The other quantities are unchecked. No measured shift was compared for Tb. Measured with Ti alone, in other stacks: about +0.25 V for 1 nm of its oxide (Maeng et al., Applied Physics Letters 96, 082905, 2010).", "limits": "There is no silicon channel, gate metal or fixed charge, and the layer was put at the interface by hand. The potentials have no explicit long-range electrostatics. PET-MAD's energies favour large dipoles more than r²SCAN's do, so it probably exaggerates differences between layers. The slab's free faces can set its gap. The melt's height is fixed by an assumed volume for each oxide, which the added thickness mostly repeats.", "note": "This is one small glass. Its step scatters from glass to glass by 0.6 to 1.2 V, depending on the layer, so only the mean of many is a prediction. A state's shares are as our DFT code divides it among the atoms, and another division would give other shares.", "caution": "Some of these results are doubtful; see the notes after them.", "zero_of_the_shifts": "The blank only adds HfO₂ to HfO₂, which should shift nothing, yet its vacuum step lies 0.26 ± 0.05 V from that of the stack with no layer, for an unknown cause. So the zero of these shifts is unsure by about that much, and those from the blank were mostly more negative than the measured ones. This layer's mean shift is negative from the blank and positive from the stack with no layer, so the calculation doesn't show which way it moves a threshold.", "threshold_shift_of_all_cells_V": {"mean": -0.257, "standard_error": 0.068, "cells": 128, "mean_from_the_stack_with_no_layer": 0.008}, "r2SCAN": {"vacuum_step_hafnia_less_silica_eV": -0.947, "slab_gap_eV": 2.902, "highest_filled_state_shares": {"O": 0.95, "Si": 0.0, "Hf": 0.05, "Tb": 0.0, "Ti": 0.0}, "lowest_empty_state_shares": {"O": 0.25, "Si": 0.0, "Hf": 0.07, "Tb": 0.01, "Ti": 0.66}, "threshold_shift_V": -0.755, "largest_force_left_eV_per_angstrom": 0.084, "dopants": {"Tb": {"effective_coordination_number": 5.0, "oxygen_bond_angstrom": 2.265, "share_of_its_oxygens_on_Si": 0.48, "share_of_its_oxygens_on_Hf": 0.59}, "Ti": {"effective_coordination_number": 4.08, "oxygen_bond_angstrom": 1.822, "share_of_its_oxygens_on_Si": 0.25, "share_of_its_oxygens_on_Hf": 0.62}}, "Si_O_Si_bridges": 38, "oxygens_on_one_Si": 20, "O_O_bonds": 0}, "structure_from_the_learned_potentials": {"cell_angstrom": [10.5, 10.5, 29.0], "elements": "O O O O O Si Si Si Si O Si Si O O O O O O O O Si Si O O Si Si O O O O Si O O Si Si O O Si O O Si Si Si Si O Si O O O O O O Si Si O O O Si O O O O O Si O O O O O Si O O Hf O Hf Hf Hf Hf O O O O O O O O O O O Hf O O O O O O O O O O O O O O Hf Hf Hf O O O O O Hf Hf Hf O O O O O Hf Hf Hf Hf Hf Hf O Hf O Hf Hf O O O O O Hf Hf O O Hf O O O Tb O O O O O Tb O O O Tb Tb O O O Ti Ti Tb O O Tb", "tags": "011010011110010011100101011000111100001111111011100001110000000000111001221111211121211221222121121212211212212121211212122122221122111121222112111111111111111111111", "positions_angstrom": [[1.5, 6.109, 8.551], [9.246, 0.362, 9.719], [10.435, 8.917, 16.28], [9.453, 1.032, 5.224], [7.956, 7.054, 12.951], [4.208, 8.184, 6.229], [9.647, 2.476, 6.019], [7.17, 4.57, 16.454], [9.97, 9.627, 14.873], [4.133, 9.737, 10.955], [7.948, 5.008, 9.364], [3.072, 6.487, 8.418], [7.533, 4.379, 7.92], [9.337, 5.86, 9.398], [8.498, 3.562, 5.605], [2.8, 2.696, 7.543], [1.975, 1.372, 9.705], [0.126, 2.621, 11.171], [3.954, 4.416, 13.305], [9.347, 2.106, 7.582], [7.524, 4.675, 6.334], [9.176, 3.296, 11.627], [7.769, 8.031, 7.663], [2.838, 2.776, 11.642], [6.704, 9.218, 7.693], [0.052, 6.844, 8.92], [5.228, 6.728, 11.969], [3.265, 4.152, 5.459], [8.193, 6.123, 5.949], [9.105, 8.671, 5.423], [1.573, 1.915, 11.161], [5.251, 0.446, 15.46], [6.241, 0.914, 10.542], [4.246, 3.47, 12.055], [9.963, 10.041, 5.735], [0.976, 9.902, 5.216], [5.645, 8.907, 6.508], [2.952, 1.328, 8.408], [5.449, 2.456, 12.523], [1.352, 0.548, 12.129], [5.188, 5.894, 10.562], [1.866, 0.42, 13.784], [6.66, 1.468, 11.994], [5.623, 10.372, 18.861], [6.697, 0.177, 12.973], [2.338, 2.895, 5.986], [9.538, 4.457, 12.656], [3.856, 6.633, 9.882], [6.638, 5.893, 9.84], [3.351, 7.867, 7.582], [0.69, 3.065, 5.854], [9.98, 10.101, 7.358], [4.397, 5.188, 6.097], [5.144, 10.375, 9.884], [5.924, 9.166, 9.121], [8.358, 3.529, 16.408], [5.934, 4.643, 5.894], [2.359, 10.478, 5.831], [3.961, 5.355, 7.665], [3.424, 9.337, 5.409], [2.252, 0.192, 7.463], [2.692, 1.472, 5.236], [4.458, 0.77, 8.671], [8.807, 7.499, 6.556], [10.143, 7.243, 7.419], [4.354, 6.725, 5.482], [0.196, 7.99, 10.072], [8.266, 3.792, 10.366], [4.792, 4.335, 10.797], [9.003, 0.622, 8.139], [7.481, 0.161, 7.709], [2.738, 9.55, 13.892], [3.985, 4.975, 23.355], [5.135, 3.224, 23.78], [8.833, 8.288, 19.871], [5.387, 3.165, 18.721], [0.688, 6.956, 17.249], [0.126, 10.288, 18.181], [10.385, 3.233, 23.784], [2.454, 8.447, 17.483], [4.49, 7.711, 19.52], [1.517, 3.352, 19.936], [2.693, 3.231, 23.731], [3.106, 4.413, 15.698], [5.456, 4.975, 21.966], [9.579, 6.532, 20.32], [9.397, 10.31, 19.86], [5.455, 8.476, 21.964], [10.382, 10.232, 23.779], [6.304, 6.751, 13.78], [7.94, 10.231, 23.729], [7.982, 8.48, 21.772], [5.456, 1.478, 21.961], [0.147, 8.292, 18.744], [2.691, 10.228, 23.727], [1.593, 10.286, 19.943], [4.011, 3.104, 20.114], [2.735, 1.483, 21.772], [7.204, 5.392, 17.898], [2.733, 8.482, 21.767], [7.867, 8.146, 18.206], [5.132, 10.227, 23.776], [5.13, 6.725, 23.779], [6.854, 3.249, 20.095], [6.086, 7.271, 18.411], [1.321, 10.233, 22.254], [8.151, 1.449, 19.549], [7.984, 4.979, 21.774], [10.381, 6.729, 23.78], [2.645, 1.714, 14.25], [7.939, 6.734, 23.73], [6.988, 5.5, 15.143], [6.574, 3.227, 22.254], [2.671, 1.594, 19.443], [1.324, 3.234, 22.256], [4.61, 5.109, 18.743], [6.956, 6.641, 20.152], [7.985, 1.482, 21.773], [6.717, 10.141, 20.075], [7.942, 3.231, 23.731], [2.768, 4.909, 19.75], [3.983, 8.476, 23.352], [9.234, 8.48, 23.357], [8.461, 5.127, 19.638], [6.57, 6.727, 22.255], [9.237, 4.979, 23.358], [2.689, 6.732, 23.723], [3.988, 1.477, 23.355], [3.788, 2.25, 17.734], [2.583, 5.701, 14.132], [6.572, 10.228, 22.254], [0.205, 8.482, 21.967], [9.242, 3.21, 19.427], [1.283, 1.423, 17.916], [1.891, 6.716, 20.152], [10.062, 8.81, 13.436], [9.237, 1.482, 23.359], [2.733, 8.491, 19.543], [0.207, 1.486, 21.968], [2.734, 4.977, 21.77], [1.319, 6.731, 22.251], [10.046, 5.457, 17.887], [6.086, 8.497, 14.71], [0.205, 4.981, 21.965], [10.004, 6.452, 13.329], [4.87, 6.844, 16.688], [4.094, 0.02, 19.406], [0.876, 6.288, 15.227], [0.484, 0.395, 14.648], [6.326, 1.312, 18.373], [3.36, 8.139, 12.173], [5.63, 3.866, 16.642], [3.876, 7.144, 14.25], [8.475, 10.217, 15.139], [4.151, 2.39, 15.557], [10.051, 9.668, 11.209], [1.713, 6.561, 12.562], [2.306, 5.662, 17.797], [5.561, 9.272, 17.666], [6.72, 10.196, 14.698], [3.969, 5.338, 17.006], [10.214, 3.15, 17.514], [9.172, 1.145, 17.788], [8.165, 2.089, 12.159], [4.051, 8.849, 15.913]]}, "structure_after_r2SCAN": {"cell_angstrom": [10.5, 10.5, 29.0], "elements": "O O O O O Si Si Si Si O Si Si O O O O O O O O Si Si O O Si Si O O O O Si O O Si Si O O Si O O Si Si Si Si O Si O O O O O O Si Si O O O Si O O O O O Si O O O O O Si O O Hf O Hf Hf Hf Hf O O O O O O O O O O O Hf O O O O O O O O O O O O O O Hf Hf Hf O O O O O Hf Hf Hf O O O O O Hf Hf Hf Hf Hf Hf O Hf O Hf Hf O O O O O Hf Hf O O Hf O O O Tb O O O O O Tb O O O Tb Tb O O O Ti Ti Tb O O Tb", "tags": "011010011110010011100101011000111100001111111011100001110000000000111001221111211121211221222121121212211212212121211212122122221122111121222112111111111111111111111", "positions_angstrom": [[1.5, 6.109, 8.551], [9.224, 0.403, 9.717], [10.573, 8.825, 16.128], [9.453, 1.032, 5.224], [7.994, 7.069, 12.737], [4.208, 8.184, 6.229], [9.647, 2.476, 6.019], [7.361, 4.415, 16.199], [10.043, 9.573, 14.783], [4.133, 9.764, 10.932], [7.966, 5.0, 9.354], [3.072, 6.487, 8.418], [7.533, 4.379, 7.92], [9.357, 5.837, 9.383], [8.498, 3.562, 5.605], [2.8, 2.696, 7.543], [1.935, 1.349, 9.657], [0.15, 2.623, 11.145], [4.058, 4.384, 13.161], [9.347, 2.106, 7.582], [7.524, 4.675, 6.334], [9.189, 3.263, 11.595], [7.769, 8.031, 7.663], [2.888, 2.744, 11.525], [6.704, 9.218, 7.693], [0.057, 6.834, 8.912], [5.251, 6.676, 11.901], [3.265, 4.152, 5.459], [8.193, 6.123, 5.949], [9.105, 8.671, 5.423], [1.583, 1.896, 11.115], [5.307, 0.317, 15.284], [6.277, 0.905, 10.473], [4.309, 3.412, 11.93], [9.963, 10.041, 5.735], [0.976, 9.902, 5.216], [5.645, 8.907, 6.508], [2.952, 1.328, 8.408], [5.473, 2.373, 12.471], [1.36, 0.512, 12.048], [5.216, 5.857, 10.497], [1.895, 0.38, 13.683], [6.71, 1.405, 11.934], [5.803, 10.206, 18.581], [6.799, 0.087, 12.862], [2.338, 2.895, 5.986], [9.542, 4.41, 12.632], [3.867, 6.614, 9.866], [6.67, 5.915, 9.794], [3.351, 7.867, 7.582], [0.69, 3.065, 5.854], [9.98, 10.101, 7.358], [4.397, 5.188, 6.097], [5.154, 10.371, 9.866], [5.925, 9.148, 9.116], [8.525, 3.348, 16.154], [5.934, 4.643, 5.894], [2.359, 10.478, 5.831], [3.961, 5.355, 7.665], [3.424, 9.337, 5.409], [2.252, 0.192, 7.463], [2.692, 1.472, 5.236], [4.458, 0.77, 8.671], [8.807, 7.499, 6.556], [10.143, 7.243, 7.419], [4.354, 6.725, 5.482], [0.213, 7.979, 10.052], [8.266, 3.78, 10.352], [4.874, 4.274, 10.674], [9.003, 0.622, 8.139], [7.481, 0.161, 7.709], [2.75, 9.506, 13.793], [4.159, 4.784, 23.102], [5.309, 3.034, 23.526], [8.986, 8.098, 19.632], [5.574, 3.017, 18.451], [0.831, 6.762, 17.117], [0.292, 10.109, 17.985], [10.558, 3.043, 23.53], [2.576, 8.254, 17.294], [4.684, 7.572, 19.247], [1.698, 3.17, 19.676], [2.866, 3.041, 23.477], [3.203, 4.305, 15.497], [5.629, 4.785, 21.712], [9.733, 6.349, 20.107], [9.554, 10.128, 19.646], [5.628, 8.286, 21.71], [10.555, 10.042, 23.525], [6.414, 6.656, 13.631], [8.113, 10.041, 23.476], [8.155, 8.29, 21.518], [5.63, 1.288, 21.707], [0.295, 8.109, 18.555], [2.864, 10.038, 23.473], [1.775, 10.111, 19.707], [4.206, 2.922, 19.844], [2.908, 1.293, 21.518], [7.363, 5.192, 17.661], [2.906, 8.292, 21.513], [8.051, 7.954, 17.938], [5.306, 10.037, 23.523], [5.303, 6.535, 23.525], [7.027, 3.071, 19.833], [6.272, 7.089, 18.148], [1.494, 10.043, 22.0], [8.316, 1.263, 19.308], [8.157, 4.789, 21.521], [10.554, 6.539, 23.526], [2.68, 1.688, 14.078], [8.112, 6.543, 23.476], [7.256, 5.408, 14.921], [6.747, 3.037, 22.0], [2.854, 1.421, 19.18], [1.497, 3.043, 22.002], [4.786, 4.96, 18.5], [7.131, 6.469, 19.889], [8.158, 1.292, 21.519], [6.873, 9.953, 19.806], [8.116, 3.04, 23.477], [2.947, 4.72, 19.506], [4.156, 8.286, 23.099], [9.407, 8.29, 23.104], [8.644, 4.932, 19.406], [6.743, 6.537, 22.001], [9.41, 4.789, 23.105], [2.862, 6.542, 23.469], [4.162, 1.287, 23.101], [3.953, 2.143, 17.457], [2.604, 5.598, 13.976], [6.745, 10.038, 22.0], [0.378, 8.292, 21.714], [9.421, 3.011, 19.211], [1.465, 1.223, 17.669], [2.072, 6.532, 19.901], [10.12, 8.77, 13.349], [9.41, 1.292, 23.105], [2.923, 8.317, 19.342], [0.38, 1.296, 21.714], [2.908, 4.787, 21.516], [1.492, 6.541, 21.997], [10.19, 5.249, 17.718], [6.133, 8.388, 14.527], [0.378, 4.791, 21.712], [10.036, 6.403, 13.258], [5.043, 6.688, 16.416], [4.269, -0.137, 19.107], [0.927, 6.146, 15.096], [0.516, 0.372, 14.553], [6.493, 1.149, 18.107], [3.356, 8.086, 12.082], [5.8, 3.76, 16.344], [3.834, 7.076, 14.118], [8.538, 10.11, 15.065], [4.318, 2.312, 15.276], [10.03, 9.643, 11.186], [1.708, 6.484, 12.434], [2.459, 5.498, 17.587], [5.76, 9.104, 17.392], [6.791, 10.069, 14.588], [4.129, 5.202, 16.774], [10.395, 2.958, 17.285], [9.344, 0.965, 17.566], [8.188, 2.063, 12.13], [4.116, 8.746, 15.74]]}, "notes_on_the_results": {"known_limit": "Where our DFT code holds a lanthanide's 4f shell in the core, it uses pslibrary's PAW files with an added f projector. That projector was set by agreement with VASP, so a repeat in VASP isn't wholly independent. "}, "run_times": ["melt and quench of 2 cells with the learned potential PET-MAD, 64 runs (165 atoms): 2,053 to 5,616 s each on 4 vCPUs (AMD EPYC, Intel Xeon).", "r²SCAN relaxation in our DFT code, 128 runs (165 atoms): 130 to 933 s each on 16 vCPUs (AMD EPYC, Intel Xeon).", "HSE06 single point in our DFT code, 4 runs (165 atoms): 661 to 766 s each on 16 vCPUs (AMD EPYC)."]}